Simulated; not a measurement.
{"formula": "C24H24MnN6O8S2", "space_group": "P-1", "property": "band gap and magnetic moments under pressure", "method": {"name": "r²SCAN+rVV10, from cells of slightly less and more volume with the shape and atoms relaxed, at 0 K", "program": "dft", "known_error": "In our tests of r²SCAN on nine mostly stiff crystals without moments, the gap's dE/d ln V was on average 1.0 eV from the measured one and its dE/dP 7 meV per GPa, though a soft crystal's error per GPa can be many times that, and those tests say nothing of a magnet's slopes."}, "notes": ["Its molecules, chains or layers are only weakly bound to one another, so the modulus, and any slope per GPa, is rough.", "The remaining notes are on the crystal's structure and ground state.", "Without a U, the gap in r²SCAN+rVV10 of a compound with moments on an open d shell can be several times too narrow.", "r²SCAN+rVV10 can choose the wrong magnetic order, or give one to a crystal that really has none."], "caution": "The crystal's structure or ground state is in some doubt; see the notes after the results.", "structure": {"cell": {"a": 5.87, "b": 6.904, "c": 15.277, "alpha": 101.48, "beta": 99.14, "gamma": 96.32}, "sites": [["N", "2i", 0.1743, 0.7611, 0.5299], ["N", "2i", 0.2584, 0.2642, 0.0892], ["N", "2i", 0.3868, 0.7423, 0.5492], ["H", "2i", 0.0554, 0.3675, 0.2326], ["H", "2i", 0.1772, 0.3869, 0.0866], ["H", "2i", 0.1801, 0.8621, 0.694], ["H", "2i", 0.2557, 0.3242, 0.5499], ["H", "2i", 0.2151, 0.6729, 0.9675], ["H", "2i", 0.2173, 0.3561, 0.3918], ["H", "2i", 0.2766, 0.8561, 0.2475], ["H", "2i", 0.3912, 0.2704, 0.0539], ["H", "2i", 0.371, 0.7964, 0.0566], ["H", "2i", 0.411, 0.3481, 0.7141], ["H", "2i", 0.3458, 0.8593, 0.8532], ["H", "2i", 0.4317, 0.8686, 0.4103], ["Mn", "1a", 0, 0, 0], ["C", "2i", 0.0754, 0.2504, 0.7422], ["C", "2i", 0.0985, 0.765, 0.4384], ["C", "2i", 0.1406, 0.2882, 0.5952], ["C", "2i", 0.1619, 0.8134, 0.2918], ["C", "2i", 0.2275, 0.2998, 0.6863], ["C", "2i", 0.2228, 0.3181, 0.2491], ["C", "2i", 0.2486, 0.8202, 0.382], ["C", "2i", 0.3137, 0.3131, 0.3378], ["C", "2i", 0.3481, 0.2599, 0.1803], ["C", "2i", 0.3463, 0.8112, 0.7106], ["C", "2i", 0.4387, 0.8089, 0.7991], ["C", "2i", 0.468, 0.747, 0.6409], ["O", "2i", 0.08, 0.4442, 0.9068], ["O", "2i", 0.089, 0.0882, 0.8815], ["O", "2i", 0.277, 0.8115, 1], ["O", "2i", 0.4337, 0.3137, 0.8736], ["S", "2i", 0.1797, 0.2768, 0.859]], "relaxed_in": "r²SCAN+rVV10", "starting_structure": "a measured one from the Crystallography Open Database"}, "values": {"gap_slope_with_pressure_meV_per_GPa": -158, "gap_slope_with_log_volume_eV": 3.12, "least_direct_gap_slope_with_log_volume_eV": 2.4, "log_moment_slope_with_log_volume": -0.01, "hydrostatic_bulk_modulus_GPa": 19.8}, "ground_state": {"method": "r²SCAN+rVV10", "program": "dft", "energy_above_hull_meV_per_atom": 235, "band_gap_eV": 1.38, "magnetic_order": "ferromagnetic", "kind_of_order_is_decided_in_this_method": false}, "notes_on_the_results": {"notes": ["With 2% less and more volume (steps of 0.02 in ln V), and the shape and atoms relaxed, in the same magnetic order, the pressure changes by +0.43 and −0.36 GPa, which is a bulk modulus of 19.8 GPa. Each 1% of volume changes a by 0.24%, b by 0.38% and c by 0.26%, and the angles too.", "The r²SCAN+rVV10 gap changes by −63 meV when squeezed and by +62 meV when stretched, so dE/d ln V is 3.12 eV and dE/dP is −158.2 meV per GPa.", "The least direct gap changes by −47 meV when squeezed and by +49 meV when stretched, so its dE/d ln V is 2.40 eV and its dE/dP is −121.4 meV per GPa.", "The integral of the spin density's size, which is 0.08 μB per atom, changes by +0.02% when squeezed and by −0.03% when stretched, so d ln m/d ln V is −0.01. The net moment doesn't change.", "The remaining notes are on the crystal's structure and ground state.", "Its volume ends 5% smaller than in the measured structure from which it began. The calculation leaves out thermal and zero-point expansion.", "The magnetic order is undecided, since the lowest states are too close to rank with confidence.", "The gap depends on the order: in r²SCAN+rVV10 and on the same k-points, another state, with opposed spins and no net moment, has a gap that is 0.10 eV wider."]}, "run_times": {"this_property": ["r²SCAN+rVV10 relaxation in a fixed cell, 11 runs (65 atoms, 72 k-points, spin-polarised): from 56 s (1 step) to 4.3 min (10 steps) on 16 vCPUs (AMD EPYC), summing to 32 min.", "r²SCAN+rVV10 single point with band energies, 3 runs (65 atoms, 72 k-points, bands at 44 k-points, spin-polarised): 64 to 77 s each on 16 vCPUs (AMD EPYC), summing to 3.5 min.", "Together these used 9.5 vCPU-hours."]}}